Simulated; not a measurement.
{"material": "amorphous Al₀.₉P₀.₁O₁.₆ on Ge", "family": "amorphous insulators on silicon, germanium and other cubic channels", "design": {"channel": "Ge", "host": "Al", "guest": "P", "share": 0.1, "nitrogen": 0}, "what": "one periodic stack of amorphous Al₀.₉P₀.₁O₁.₆ and Ge(001), with two interfaces", "formula": "Al52Ge88O109P6", "method": "A stack is periodic, with two abrupt interfaces on Ge(001), and has no native oxide, interlayer, hydrogen or fixed charge. The insulator has just enough extra anions to take the electrons of the faces' cut bonds. The insulator was melted and quenched between the faces by the learned potential PET-MAD, with every mass set to 25 u, under restraints that keep the channel whole, its back bonds free of anions, the anions apart and the film unpolarised. Then r²SCAN relaxed it for up to about eight steps at one k-point, with the channel's inner planes held, and lined up the two sides by the potentials at their atoms. The insulator's edges are medians over 6 cells of the glass alone, which PET-MAD quenched and r²SCAN relaxed. They are from PBE0 with 1/ε∞ of exact exchange, in one snapshot of PET-MAD's zero-point and 300 K vibrations. The channel's edges are HSE06's at r²SCAN's lattice, with the valence edge raised as spin–orbit coupling raises r²SCAN's. The code is our DFT code, but for the channel's lattice and spin–orbit shift and the glass's ε∞, which are VASP's.", "check_against_measurements": {"summary": "This method failed its check, against internal photoemission from one group on 12 channels and photoemission from seven groups on silicon. Between channels, a change in the insulator's conduction edge over the channel's valence edge was 0.68 eV off (root mean square), where 0.5 was allowed and predicting no change gives 0.70. A change of insulator was 0.69 eV off for electrons, against 0.64, and 0.87 for holes, against 0.92. Without silica, both were about twice as far off as predicting no change. Against internal photoemission, the conduction edges of insulators other than silica lay 0.5 eV too low on silicon, on average, and 0.5 eV too high on germanium. Barriers for holes were 0.7 eV too high on average, and Al₂O₃'s and HfO₂'s on silicon 0.9 to 2.3 eV too high. Nine of the alloy channels weren't compared, SiGe among them. The channel's gap, which the barrier for electrons subtracts, is unchecked, as are the density, the permittivity and the bonds.", "properties": {}}, "caveats": ["The potential feels no long-range field, and it sets where the ions near the interface end up, and so the interface's dipole. Melting eight pairs again in r²SCAN moved their mean barriers by up to 0.7 eV, and the standard errors leave that out.", "A stack has a gap if r²SCAN gives it over 0.3 eV at its one k-point. The others are averaged in, and the mean is unsound if they are the majority.", "By our own rule, a cell is partly crystallised if its cations' strongest Bragg peak is over half a perfect crystal's. Glassy ones have 0.15 to 0.4 of it, and some lie between.", "The hybrid's gaps of these glasses can miss those of real films by about 2 eV either way. Silica's is 9.9 eV against a measured 8.9 (Afanas'ev and Stesmans, 2000)."], "against_photoemission": "This very pair wasn't compared. In the check's Al₂O₃ on Ge, the insulator's conduction edge over the channel's valence edge is 0.58 eV above one group's measured value, and the barrier for holes is 0.48 eV above what follows from that group's gap of the insulator. This design may miss by another amount.", "this_stack": {"electron_barrier_ev": 2.099, "hole_barrier_ev": 4.865, "r2scan_gap_at_one_k_point_ev": 0.917}, "mean_of_all_stacks": {"electron_barrier_ev": 2.834, "hole_barrier_ev": 4.129, "percent_with_a_gap": 90.0}, "partly_crystallised": false, "strongest_bragg_peak_of_the_cations": 0.219, "mean_atom_of_the_channel_faces": {"bonds_to_insulator_anions": 2.062, "bonds_to_insulator_cations": 0.062, "bonds_along_the_face": 0.0, "share_with_under_four_bonds": 0.0}, "largest_force_left_ev_angstrom": 0.123, "quench_ps": 13.8, "structure_from_learned_potential": {"lattice_angstrom": [[11.361, 0.0, 0.0], [0.0, 11.361, 0.0], [0.0, 0.0, 32.991]], "sites_fractional": [["Ge", 0.0046, 0.9956, 0.4279], ["Ge", 0.2571, 0.2883, 0.4271], ["Ge", 0.0224, 0.5264, 0.4319], ["Ge", 0.2431, 0.7267, 0.4329], ["Ge", 0.5031, 0.0133, 0.4236], ["Ge", 0.7195, 0.22, 0.4327], ["Ge", 0.4782, 0.4865, 0.4269], ["Ge", 0.7681, 0.8099, 0.4365], ["Ge", 0.1163, 0.3896, 0.3835], ["Ge", 0.3703, 0.1392, 0.3867], ["Ge", 0.1354, 0.8724, 0.3891], ["Ge", 0.371, 0.6243, 0.384], ["Ge", 0.6204, 0.3675, 0.389], ["Ge", 0.874, 0.1261, 0.3888], ["Ge", 0.627, 0.8797, 0.3842], ["Ge", 0.8664, 0.6386, 0.3963], ["Ge", 0.9974, 0.2506, 0.3451], ["Ge", 0.2524, 0.0016, 0.3456], ["Ge", 0.9989, 0.7498, 0.3475], ["Ge", 0.2499, 0.5019, 0.3416], ["Ge", 0.4996, 0.2532, 0.3431], ["Ge", 0.7535, 0.0042, 0.3434], ["Ge", 0.5013, 0.7496, 0.3442], ["Ge", 0.7515, 0.5024, 0.3492], ["Ge", 0.125, 0.125, 0.3013], ["Ge", 0.375, 0.375, 0.3013], ["Ge", 0.125, 0.625, 0.3013], ["Ge", 0.375, 0.875, 0.3013], ["Ge", 0.625, 0.125, 0.3013], ["Ge", 0.875, 0.375, 0.3013], ["Ge", 0.625, 0.625, 0.3013], ["Ge", 0.875, 0.875, 0.3013], ["Ge", 0.0, 0.0, 0.2583], ["Ge", 0.25, 0.25, 0.2583], ["Ge", 0.0, 0.5, 0.2583], ["Ge", 0.25, 0.75, 0.2583], ["Ge", 0.5, 0.0, 0.2583], ["Ge", 0.75, 0.25, 0.2583], ["Ge", 0.5, 0.5, 0.2583], ["Ge", 0.75, 0.75, 0.2583], ["Ge", 0.125, 0.375, 0.2152], ["Ge", 0.375, 0.125, 0.2152], ["Ge", 0.125, 0.875, 0.2152], ["Ge", 0.375, 0.625, 0.2152], ["Ge", 0.625, 0.375, 0.2152], ["Ge", 0.875, 0.125, 0.2152], ["Ge", 0.625, 0.875, 0.2152], ["Ge", 0.875, 0.625, 0.2152], ["Ge", 0.0, 0.25, 0.1722], ["Ge", 0.25, 0.0, 0.1722], ["Ge", 0.0, 0.75, 0.1722], ["Ge", 0.25, 0.5, 0.1722], ["Ge", 0.5, 0.25, 0.1722], ["Ge", 0.75, 0.0, 0.1722], ["Ge", 0.5, 0.75, 0.1722], ["Ge", 0.75, 0.5, 0.1722], ["Ge", 0.125, 0.125, 0.1291], ["Ge", 0.375, 0.375, 0.1291], ["Ge", 0.125, 0.625, 0.1291], ["Ge", 0.375, 0.875, 0.1291], ["Ge", 0.625, 0.125, 0.1291], ["Ge", 0.875, 0.375, 0.1291], ["Ge", 0.625, 0.625, 0.1291], ["Ge", 0.875, 0.875, 0.1291], ["Ge", 0.0017, 0.9973, 0.0829], ["Ge", 0.2574, 0.2461, 0.087], ["Ge", 0.0048, 0.4955, 0.0872], ["Ge", 0.2491, 0.7543, 0.0823], ["Ge", 0.5055, 0.9932, 0.0873], ["Ge", 0.7535, 0.2492, 0.0863], ["Ge", 0.5001, 0.5019, 0.0837], ["Ge", 0.7571, 0.7406, 0.0834], ["Ge", 0.1391, 0.3771, 0.0471], ["Ge", 0.3773, 0.1149, 0.0455], ["Ge", 0.1194, 0.8736, 0.034], ["Ge", 0.3843, 0.6349, 0.0393], ["Ge", 0.63, 0.371, 0.0427], ["Ge", 0.8791, 0.1299, 0.0422], ["Ge", 0.6317, 0.8725, 0.0436], ["Ge", 0.882, 0.6042, 0.0402], ["Ge", 0.0198, 0.2535, 0.0042], ["Ge", 0.269, 0.9995, 0.9946], ["Ge", 0.0176, 0.707, 0.9927], ["Ge", 0.243, 0.516, 0.0017], ["Ge", 0.5316, 0.2105, 0.0066], ["Ge", 0.7439, 0.0095, 0.0012], ["Ge", 0.4873, 0.7871, 0.9959], ["Ge", 0.7634, 0.4685, 0.9925], ["O", 0.2119, 0.1022, 0.6986], ["O", 0.7271, 0.5877, 0.9609], ["O", 0.8567, 0.6445, 0.7202], ["O", 0.4099, 0.5533, 0.6059], ["O", 0.3187, 0.7632, 0.6577], ["O", 0.3421, 0.5146, 0.8773], ["Al", 0.6255, 0.8441, 0.6368], ["Al", 0.8553, 0.3155, 0.8071], ["Al", 0.1604, 0.1477, 0.9248], ["Al", 0.5563, 0.7122, 0.7125], ["O", 0.0923, 0.8634, 0.5883], ["O", 0.9387, 0.8665, 0.7468], ["O", 0.8029, 0.7402, 0.7996], ["Al", 0.2921, 0.3847, 0.5087], ["Al", 0.4135, 0.1549, 0.9178], ["O", 0.3858, 0.9216, 0.8172], ["Al", 0.9644, 0.1343, 0.8797], ["O", 0.0516, 0.0616, 0.7656], ["O", 0.7852, 0.2076, 0.6668], ["Al", 0.7454, 0.5189, 0.9134], ["Al", 0.8242, 0.0463, 0.6722], ["P", 0.0213, 0.8373, 0.5439], ["Al", 0.7658, 0.1121, 0.8387], ["O", 0.5689, 0.3064, 0.6968], ["Al", 0.7725, 0.5183, 0.7392], ["O", 0.9741, 0.962, 0.5358], ["O", 0.1601, 0.534, 0.8188], ["Al", 0.2084, 0.76, 0.6963], ["O", 0.0413, 0.3058, 0.7084], ["O", 0.951, 0.7336, 0.9463], ["O", 0.3949, 0.479, 0.7669], ["O", 0.7972, 0.4033, 0.704], ["O", 0.0436, 0.8683, 0.8186], ["Al", 0.4929, 0.5011, 0.8589], ["O", 0.2285, 0.4201, 0.6987], ["Al", 0.8116, 0.7807, 0.7463], ["Al", 0.5933, 0.3302, 0.9257], ["O", 0.0693, 0.7598, 0.6739], ["O", 0.8947, 0.7078, 0.6337], ["P", 0.7018, 0.4361, 0.5792], ["O", 0.579, 0.5933, 0.8241], ["O", 0.4817, 0.261, 0.9576], ["Al", 0.2191, 0.9765, 0.5783], ["O", 0.4261, 0.165, 0.6695], ["Al", 0.4021, 0.8802, 0.5058], ["O", 0.5946, 0.4689, 0.8975], ["Al", 0.393, 0.9019, 0.6488], ["O", 0.6698, 0.8852, 0.8849], ["O", 0.4091, 0.953, 0.4586], ["O", 0.5312, 0.5775, 0.465], ["O", 0.0375, 0.2471, 0.9056], ["O", 0.0757, 0.0668, 0.4673], ["Al", 0.877, 0.2609, 0.7086], ["Al", 0.2813, 0.4026, 0.9136], ["Al", 0.8096, 0.6984, 0.5878], ["O", 0.7599, 0.2964, 0.4752], ["O", 0.2373, 0.8736, 0.8728], ["O", 0.1397, 0.459, 0.9019], ["O", 0.4175, 0.1814, 0.8175], ["O", 0.1621, 0.1137, 0.5557], ["Al", 0.4362, 0.6441, 0.6451], ["Al", 0.0876, 0.1385, 0.721], ["O", 0.4887, 0.8937, 0.691], ["O", 0.1508, 0.6059, 0.4467], ["O", 0.4436, 0.5775, 0.6921], ["O", 0.0327, 0.5126, 0.681], ["O", 0.7786, 0.3408, 0.5601], ["O", 0.9093, 0.5036, 0.9078], ["O", 0.0021, 0.3817, 0.8132], ["O", 0.9645, 0.3694, 0.9729], ["O", 0.9053, 0.8823, 0.4422], ["Al", 0.0552, 0.3414, 0.5031], ["Al", 0.2197, 0.2587, 0.5728], ["O", 0.1367, 0.6106, 0.9779], ["O", 0.2918, 0.069, 0.9454], ["Al", 0.933, 0.666, 0.899], ["O", 0.9198, 0.9629, 0.6426], ["O", 0.6788, 0.4097, 0.6244], ["O", 0.913, 0.1887, 0.834], ["O", 0.7327, 0.3694, 0.9452], ["P", 0.1175, 0.4246, 0.7976], ["O", 0.4926, 0.874, 0.6092], ["O", 0.4891, 0.3812, 0.8242], ["Al", 0.3335, 0.5176, 0.7204], ["O", 0.8275, 0.996, 0.8054], ["O", 0.3677, 0.3864, 0.4528], ["Al", 0.8829, 0.8604, 0.8234], ["Al", 0.8062, 0.2355, 0.5216], ["O", 0.2437, 0.6435, 0.7299], ["Al", 0.4312, 0.638, 0.4994], ["O", 0.5444, 0.7879, 0.9476], ["Al", 0.3777, 0.3168, 0.79], ["O", 0.2859, 0.0003, 0.6274], ["O", 0.7182, 0.2764, 0.8308], ["O", 0.0768, 0.0287, 0.8921], ["O", 0.7961, 0.4854, 0.7915], ["Al", 0.0796, 0.8695, 0.8725], ["O", 0.3154, 0.4428, 0.9623], ["O", 0.4567, 0.7156, 0.7575], ["O", 0.3048, 0.918, 0.5425], ["O", 0.2905, 0.7268, 0.8199], ["O", 0.7684, 0.0208, 0.7242], ["O", 0.7823, 0.6289, 0.8736], ["O", 0.5515, 0.1013, 0.7276], ["O", 0.4842, 0.7472, 0.5305], ["O", 0.082, 0.6945, 0.8782], ["Al", 0.7966, 0.9279, 0.9084], ["Al", 0.2787, 0.1418, 0.6547], ["O", 0.6296, 0.1065, 0.9825], ["O", 0.3636, 0.5177, 0.5227], ["O", 0.438, 0.7798, 0.8733], ["O", 0.1918, 0.29, 0.4771], ["P", 0.0991, 0.4291, 0.7087], ["O", 0.9473, 0.1168, 0.7021], ["O", 0.6998, 0.8586, 0.4806], ["O", 0.364, 0.8782, 0.9858], ["O", 0.5819, 0.7066, 0.6575], ["Al", 0.1849, 0.5773, 0.8695], ["O", 0.2061, 0.8494, 0.7437], ["Al", 0.7407, 0.6097, 0.8233], ["O", 0.0982, 0.7864, 0.513], ["P", 0.3386, 0.8281, 0.8477], ["O", 0.8111, 0.9431, 0.9602], ["Al", 0.9947, 0.8405, 0.6327], ["O", 0.2214, 0.2466, 0.6237], ["O", 0.5345, 0.236, 0.8892], ["O", 0.3604, 0.3154, 0.5531], ["O", 0.5417, 0.9594, 0.5276], ["O", 0.6903, 0.7979, 0.5886], ["O", 0.9178, 0.7593, 0.557], ["O", 0.613, 0.0873, 0.8292], ["O", 0.5834, 0.4418, 0.5573], ["Al", 0.6238, 0.9677, 0.7104], ["Al", 0.0457, 0.0882, 0.5187], ["Al", 0.0749, 0.9081, 0.768], ["O", 0.7657, 0.5554, 0.5767], ["Al", 0.565, 0.2447, 0.8364], ["O", 0.2149, 0.3338, 0.792], ["O", 0.3338, 0.7429, 0.4764], ["O", 0.7579, 0.0945, 0.5235], ["Al", 0.3068, 0.7437, 0.7672], ["Al", 0.6944, 0.3313, 0.6687], ["O", 0.4563, 0.0174, 0.8908], ["P", 0.4853, 0.2047, 0.7092], ["Al", 0.4668, 0.0445, 0.8365], ["Al", 0.8819, 0.0631, 0.7583], ["O", 0.6709, 0.816, 0.7272], ["O", 0.6223, 0.0927, 0.4524], ["Al", 0.5592, 0.8429, 0.5618], ["O", 0.0829, 0.4773, 0.7529], ["O", 0.9656, 0.2245, 0.5189], ["O", 0.9088, 0.8418, 0.8778], ["O", 0.8546, 0.2299, 0.7605], ["Al", 0.5147, 0.576, 0.7757], ["O", 0.2846, 0.248, 0.9047], ["O", 0.9847, 0.4451, 0.4746], ["O", 0.6317, 0.5833, 0.74], ["O", 0.1535, 0.3741, 0.5423], ["Al", 0.531, 0.874, 0.9043], ["Al", 0.4314, 0.455, 0.5678], ["O", 0.3993, 0.2588, 0.7396], ["Al", 0.9554, 0.6486, 0.6789], ["O", 0.109, 0.157, 0.9759], ["Al", 0.665, 0.002, 0.4993], ["Al", 0.008, 0.3937, 0.9222], ["O", 0.6861, 0.9688, 0.6583], ["O", 0.8232, 0.0706, 0.8881]]}, "structure_after_r2scan": {"lattice_angstrom": [[11.361, 0.0, 0.0], [0.0, 11.361, 0.0], [0.0, 0.0, 32.991]], "sites_fractional": [["Ge", 0.9996, 0.9912, 0.4276], ["Ge", 0.2546, 0.2875, 0.4268], ["Ge", 0.0196, 0.5246, 0.4309], ["Ge", 0.2384, 0.7222, 0.4309], ["Ge", 0.5013, 0.0125, 0.4235], ["Ge", 0.7165, 0.2161, 0.4329], ["Ge", 0.4764, 0.4832, 0.4277], ["Ge", 0.7654, 0.8104, 0.4364], ["Ge", 0.115, 0.3885, 0.3833], ["Ge", 0.3686, 0.1379, 0.3872], ["Ge", 0.1323, 0.8714, 0.3889], ["Ge", 0.3713, 0.6209, 0.3842], ["Ge", 0.619, 0.3649, 0.3898], ["Ge", 0.872, 0.1242, 0.3893], ["Ge", 0.6252, 0.8795, 0.3845], ["Ge", 0.8643, 0.6381, 0.3968], ["Ge", 0.996, 0.2486, 0.3446], ["Ge", 0.251, 0.0001, 0.3452], ["Ge", 0.9968, 0.7481, 0.3471], ["Ge", 0.2493, 0.5005, 0.3412], ["Ge", 0.4976, 0.2523, 0.343], ["Ge", 0.7519, 0.0032, 0.3431], ["Ge", 0.5008, 0.7482, 0.3439], ["Ge", 0.751, 0.5017, 0.3488], ["Ge", 0.125, 0.125, 0.3013], ["Ge", 0.375, 0.375, 0.3013], ["Ge", 0.125, 0.625, 0.3013], ["Ge", 0.375, 0.875, 0.3013], ["Ge", 0.625, 0.125, 0.3013], ["Ge", 0.875, 0.375, 0.3013], ["Ge", 0.625, 0.625, 0.3013], ["Ge", 0.875, 0.875, 0.3013], ["Ge", 0.0, 0.0, 0.2583], ["Ge", 0.25, 0.25, 0.2583], ["Ge", 0.0, 0.5, 0.2583], ["Ge", 0.25, 0.75, 0.2583], ["Ge", 0.5, 0.0, 0.2583], ["Ge", 0.75, 0.25, 0.2583], ["Ge", 0.5, 0.5, 0.2583], ["Ge", 0.75, 0.75, 0.2583], ["Ge", 0.125, 0.375, 0.2152], ["Ge", 0.375, 0.125, 0.2152], ["Ge", 0.125, 0.875, 0.2152], ["Ge", 0.375, 0.625, 0.2152], ["Ge", 0.625, 0.375, 0.2152], ["Ge", 0.875, 0.125, 0.2152], ["Ge", 0.625, 0.875, 0.2152], ["Ge", 0.875, 0.625, 0.2152], ["Ge", 0.0, 0.25, 0.1722], ["Ge", 0.25, 0.0, 0.1722], ["Ge", 0.0, 0.75, 0.1722], ["Ge", 0.25, 0.5, 0.1722], ["Ge", 0.5, 0.25, 0.1722], ["Ge", 0.75, 0.0, 0.1722], ["Ge", 0.5, 0.75, 0.1722], ["Ge", 0.75, 0.5, 0.1722], ["Ge", 0.125, 0.125, 0.1291], ["Ge", 0.375, 0.375, 0.1291], ["Ge", 0.125, 0.625, 0.1291], ["Ge", 0.375, 0.875, 0.1291], ["Ge", 0.625, 0.125, 0.1291], ["Ge", 0.875, 0.375, 0.1291], ["Ge", 0.625, 0.625, 0.1291], ["Ge", 0.875, 0.875, 0.1291], ["Ge", 0.0002, 0.997, 0.084], ["Ge", 0.253, 0.2496, 0.0878], ["Ge", 0.0021, 0.4985, 0.0878], ["Ge", 0.2477, 0.7544, 0.0826], ["Ge", 0.5031, 0.9944, 0.0877], ["Ge", 0.7515, 0.249, 0.0873], ["Ge", 0.5019, 0.5006, 0.0839], ["Ge", 0.7552, 0.7402, 0.0844], ["Ge", 0.1327, 0.3785, 0.0472], ["Ge", 0.3723, 0.1182, 0.0471], ["Ge", 0.1132, 0.8726, 0.035], ["Ge", 0.3812, 0.6306, 0.0401], ["Ge", 0.6308, 0.3682, 0.042], ["Ge", 0.8723, 0.1258, 0.0437], ["Ge", 0.6274, 0.8694, 0.0445], ["Ge", 0.876, 0.6038, 0.0408], ["Ge", 0.0058, 0.2558, 0.0072], ["Ge", 0.2619, 0.9996, 0.9988], ["Ge", 0.0108, 0.7067, 0.9946], ["Ge", 0.2374, 0.5158, 0.0027], ["Ge", 0.5259, 0.2089, 0.0082], ["Ge", 0.7366, 0.0068, 0.0032], ["Ge", 0.4796, 0.7859, 0.9984], ["Ge", 0.7712, 0.4591, 0.9926], ["O", 0.1929, 0.1012, 0.6978], ["O", 0.7233, 0.5789, 0.963], ["O", 0.84, 0.6401, 0.7241], ["O", 0.399, 0.5462, 0.6069], ["O", 0.3015, 0.7602, 0.6577], ["O", 0.3216, 0.5109, 0.8781], ["Al", 0.6124, 0.8377, 0.6373], ["Al", 0.8359, 0.3118, 0.8083], ["Al", 0.1435, 0.1428, 0.9274], ["Al", 0.5353, 0.7133, 0.7136], ["O", 0.0928, 0.8724, 0.5908], ["O", 0.9157, 0.867, 0.7497], ["O", 0.7828, 0.7384, 0.8016], ["Al", 0.2853, 0.3827, 0.508], ["Al", 0.3965, 0.1526, 0.9196], ["O", 0.3623, 0.9254, 0.8187], ["Al", 0.9457, 0.1314, 0.882], ["O", 0.0341, 0.0581, 0.7662], ["O", 0.7675, 0.2033, 0.6678], ["Al", 0.7276, 0.513, 0.9145], ["Al", 0.8052, 0.0401, 0.673], ["P", 0.0184, 0.8376, 0.5495], ["Al", 0.7464, 0.1106, 0.8404], ["O", 0.5555, 0.3067, 0.6972], ["Al", 0.7521, 0.5146, 0.7411], ["O", 0.974, 0.9579, 0.5357], ["O", 0.1388, 0.53, 0.8205], ["Al", 0.186, 0.756, 0.6948], ["O", 0.022, 0.3, 0.7104], ["O", 0.9416, 0.7296, 0.9482], ["O", 0.3726, 0.4796, 0.768], ["O", 0.7796, 0.3987, 0.7063], ["O", 0.0245, 0.8665, 0.82], ["Al", 0.4735, 0.5003, 0.8599], ["O", 0.2084, 0.4149, 0.7001], ["Al", 0.7911, 0.7768, 0.7481], ["Al", 0.5759, 0.328, 0.9258], ["O", 0.0474, 0.7506, 0.6717], ["O", 0.8575, 0.6942, 0.6395], ["P", 0.6946, 0.4314, 0.5787], ["O", 0.559, 0.5929, 0.8252], ["O", 0.4711, 0.2532, 0.9591], ["Al", 0.215, 0.9797, 0.5784], ["O", 0.4087, 0.1704, 0.6702], ["Al", 0.3932, 0.8783, 0.505], ["O", 0.5733, 0.4692, 0.8992], ["Al", 0.3783, 0.8979, 0.6496], ["O", 0.6526, 0.8819, 0.8862], ["O", 0.4086, 0.9513, 0.4588], ["O", 0.5228, 0.5751, 0.4666], ["O", 0.0167, 0.2431, 0.9093], ["O", 0.0731, 0.0615, 0.4673], ["Al", 0.8566, 0.2542, 0.7104], ["Al", 0.2645, 0.3989, 0.9146], ["Al", 0.7922, 0.6907, 0.5911], ["O", 0.7536, 0.2917, 0.4762], ["O", 0.2185, 0.8679, 0.8745], ["O", 0.1217, 0.4545, 0.9047], ["O", 0.3981, 0.1821, 0.8181], ["O", 0.1565, 0.1144, 0.5555], ["Al", 0.4203, 0.6396, 0.6456], ["Al", 0.0688, 0.1334, 0.7211], ["O", 0.4687, 0.8892, 0.6931], ["O", 0.1462, 0.6047, 0.4474], ["O", 0.4238, 0.5751, 0.6929], ["O", 0.0107, 0.5056, 0.6823], ["O", 0.7699, 0.334, 0.5606], ["O", 0.8935, 0.5012, 0.9091], ["O", 0.9829, 0.3775, 0.814], ["O", 0.9374, 0.3721, 0.9758], ["O", 0.903, 0.8797, 0.4452], ["Al", 0.0491, 0.3384, 0.5019], ["Al", 0.2109, 0.2598, 0.5724], ["O", 0.1301, 0.6107, 0.9802], ["O", 0.2771, 0.064, 0.9485], ["Al", 0.9151, 0.6628, 0.901], ["O", 0.8994, 0.9511, 0.6451], ["O", 0.6767, 0.4104, 0.6245], ["O", 0.8931, 0.1889, 0.8372], ["O", 0.7175, 0.3635, 0.9431], ["P", 0.0977, 0.4215, 0.7983], ["O", 0.4791, 0.8695, 0.6101], ["O", 0.4705, 0.3815, 0.8249], ["Al", 0.3134, 0.5144, 0.7206], ["O", 0.8089, 0.9949, 0.8075], ["O", 0.3633, 0.3843, 0.4536], ["Al", 0.8638, 0.8583, 0.8248], ["Al", 0.8008, 0.2292, 0.5217], ["O", 0.2229, 0.6404, 0.729], ["Al", 0.419, 0.637, 0.4991], ["O", 0.5225, 0.7908, 0.9484], ["Al", 0.3592, 0.3181, 0.7904], ["O", 0.2801, 0.0026, 0.6275], ["O", 0.6984, 0.2742, 0.8322], ["O", 0.0588, 0.0256, 0.8948], ["O", 0.775, 0.4824, 0.7936], ["Al", 0.0611, 0.8647, 0.8737], ["O", 0.3044, 0.4397, 0.9628], ["O", 0.4356, 0.714, 0.7584], ["O", 0.2939, 0.9183, 0.5413], ["O", 0.2702, 0.7281, 0.8193], ["O", 0.7476, 0.0182, 0.7253], ["O", 0.7634, 0.6252, 0.8755], ["O", 0.5331, 0.101, 0.7275], ["O", 0.4701, 0.7452, 0.5311], ["O", 0.0632, 0.6895, 0.8793], ["Al", 0.779, 0.9248, 0.9097], ["Al", 0.2635, 0.1424, 0.6547], ["O", 0.6211, 0.1021, 0.9853], ["O", 0.3536, 0.5165, 0.5231], ["O", 0.4199, 0.7795, 0.8726], ["O", 0.1865, 0.287, 0.4768], ["P", 0.0788, 0.4235, 0.7098], ["O", 0.9276, 0.1103, 0.7035], ["O", 0.6947, 0.854, 0.4812], ["O", 0.3509, 0.8729, 0.9948], ["O", 0.5646, 0.7033, 0.659], ["Al", 0.1645, 0.5717, 0.8712], ["O", 0.1826, 0.8451, 0.7431], ["Al", 0.7208, 0.6076, 0.825], ["O", 0.0739, 0.7582, 0.5207], ["P", 0.3183, 0.8272, 0.8476], ["O", 0.7981, 0.9383, 0.9615], ["Al", 0.9681, 0.829, 0.6295], ["O", 0.2078, 0.2471, 0.6233], ["O", 0.5108, 0.2377, 0.8895], ["O", 0.3521, 0.3138, 0.553], ["O", 0.5351, 0.9564, 0.5285], ["O", 0.6743, 0.79, 0.5891], ["O", 0.915, 0.7787, 0.5751], ["O", 0.5929, 0.0858, 0.8312], ["O", 0.5743, 0.4367, 0.5584], ["Al", 0.6039, 0.965, 0.7112], ["Al", 0.0423, 0.086, 0.518], ["Al", 0.0557, 0.9048, 0.7691], ["O", 0.759, 0.5505, 0.5739], ["Al", 0.5451, 0.2441, 0.8368], ["O", 0.1959, 0.3315, 0.793], ["O", 0.3236, 0.7432, 0.476], ["O", 0.7526, 0.0882, 0.525], ["Al", 0.2847, 0.7404, 0.7662], ["Al", 0.6812, 0.3301, 0.6689], ["O", 0.4383, 0.0163, 0.8922], ["P", 0.47, 0.2067, 0.7095], ["Al", 0.4459, 0.0456, 0.8375], ["Al", 0.8634, 0.0552, 0.7589], ["O", 0.6512, 0.8137, 0.7292], ["O", 0.6208, 0.0888, 0.4532], ["Al", 0.5451, 0.8401, 0.5624], ["O", 0.0635, 0.474, 0.7539], ["O", 0.9601, 0.2207, 0.5186], ["O", 0.891, 0.8385, 0.8794], ["O", 0.8364, 0.2237, 0.7623], ["Al", 0.4944, 0.5751, 0.7766], ["O", 0.2654, 0.2432, 0.9074], ["O", 0.9802, 0.4428, 0.4736], ["O", 0.612, 0.5817, 0.7415], ["O", 0.145, 0.3729, 0.5417], ["Al", 0.5124, 0.872, 0.9042], ["Al", 0.4217, 0.4527, 0.5675], ["O", 0.3859, 0.2618, 0.7404], ["Al", 0.9337, 0.6419, 0.6814], ["O", 0.0957, 0.1627, 0.9783], ["Al", 0.6595, 0.9971, 0.4998], ["Al", 0.9884, 0.3905, 0.924], ["O", 0.6661, 0.9644, 0.6593], ["O", 0.8043, 0.0677, 0.8901]]}, "definitions": "The barrier for holes is the channel's valence edge less the insulator's, and that for electrons is the insulator's conduction edge less the channel's. By our own rule, the glass's valence edge passes over one filled level for every 20 anions, which in oxides usually puts it 0.2 to 0.7 eV under the highest, and with nitrogen can put it further. Its conduction edge passes over up to as many empty levels that are spread over fewer than ten atoms.", "run_times": ["r²SCAN and HSE06 on the channel's crystal in our DFT code (8 atoms): 44 s on 16 vCPUs (Intel Xeon).", "melt, quench and vibrations of the glass with PET-MAD, 6 runs (125 atoms): 2,635 to 2,903 s each on 4 vCPUs (AMD EPYC).", "r²SCAN relaxation of the glass in our DFT code, 6 runs (125 atoms): 137 to 441 s each on 16 vCPUs (AMD EPYC, Intel Xeon).", "levels of the glass in our DFT code, once with HSE06 and twice with dielectric-dependent PBE0, 6 runs (125 atoms): 183 to 365 s each on 16 vCPUs (AMD EPYC, Intel Xeon).", "melt and quench of the insulator on the channel with PET-MAD, 10 runs (255 atoms): 787 to 2,068 s each on 16 vCPUs (AMD EPYC, Intel Xeon).", "r²SCAN relaxation of the stack in our DFT code, 10 runs (255 atoms): 232 to 495 s each on 16 vCPUs (AMD EPYC, Intel Xeon)."]}